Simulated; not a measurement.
{"formula": "NaNd2RuO6", "space_group": "P2_1/c", "property": "refractive index and optical absorption", "method": {"name": "r²SCAN by independent particles, moved to HSE06's gap, without excitons, local fields, phonons or spin–orbit coupling", "program": "our DFT code", "known_error": "We have no test on magnets or with 4f electrons held in the core, and in our tests on 54 other crystals with direct gaps over 1.2 eV, it missed the refractive index measured below the gap by 3% on average."}, "notes": ["In a magnet one shift for all transitions is crude, and those within an ion's own shell, which colour many such crystals, are missing. The 4f electrons of Nd are held in the core, so every transition from or to them is missing, and the real crystal can absorb light below these onsets.", "The onsets share the error of HSE06's gap. In our one test on a magnet of a 4d or 5d metal HSE06's gap was about 2 eV wider than the measured one, and in 44 magnetic insulators of 3d metals it missed by 0.7 eV on average.", "Coordinates of k are in the reciprocal axes of the conventional cell.", "The remaining notes are on the crystal's structure and ground state.", "Nd is calculated as trivalent, with its 4f electrons held in the core, so their moment and levels are left out. Its PAW file is pslibrary's, regenerated with an added f projector that was set by agreement with VASP.", "r²SCAN can choose the wrong magnetic order, or give one to a crystal that really has none."], "caution": "The crystal's structure or ground state is in some doubt; see the notes after the results.", "structure": {"cell": {"a": 5.501, "b": 5.923, "c": 9.564, "beta": 124.15}, "sites": [["Na", "2a", 0, 0, 0], ["Nd", "4e", 0.2266, 0.0725, 0.7472], ["Ru", "2d", 0.5, 0, 0.5], ["O", "4e", 0.1579, 0.1733, 0.4493], ["O", "4e", 0.2689, 0.7193, 0.4342], ["O", "4e", 0.3844, 0.0463, 0.2686]], "relaxed_in": "r²SCAN", "starting_structure": "a measured one from the Crystallography Open Database"}, "values": {"refractive_index_at_long_wavelengths": 2.21, "electronic_permittivity": 4.89, "refractive_index_at_589_nm": 2.32, "refractive_index_at_589_nm_by_polarisation": {"along c": 2.28, "perpendicular to the bc plane": 2.34, "along b": 2.34}, "birefringence_at_long_wavelengths": 0.059, "birefringence_at_589_nm": 0.066, "abbe_number": 12, "onset_of_direct_absorption_at_1_per_μm_eV": 2.92, "onset_above_band_gap_eV": 0.16, "onset_of_direct_absorption_at_10_per_μm_eV": 3.09, "direct_absorption_at_589_nm_per_μm": 0, "efficiency_of_an_ideal_solar_cell_0.5_μm_thick_by_direct_absorption_percent": 4.8}, "ground_state": {"method": "r²SCAN", "program": "our DFT code", "energy_above_hull_meV_per_atom": 0, "magnetic_order_without_4f_moments": "antiferromagnetic"}, "notes_on_the_results": {"notes": ["Every transition is moved up by 1.31 eV, which makes the least direct gap 2.87 eV, as in HSE06. The band gap in HSE06 is 2.77 eV, and without phonons nothing is absorbed between the two.", "The transition across r²SCAN's least direct gap, at the zone-boundary point k = (0, 0, 0.5), is weak: its Kane energy 2|p|²/m is 0.03 eV, as a mean over polarisations. No transition at that point up to 3.0 eV higher has a mean Kane energy of 1 eV.", "The polarisations' onsets lie close together: their spread, from where one reaches 1 per μm to where all do, is 0.06 eV.", "Up to 10 eV, the mean ε₂, smoothed, has peaks of 2.1 at 3.2 eV, 5.2 at 4.4 eV, 5.1 at 7.3 eV and 7.1 at 9.0 eV.", "Sunlight (AM1.5G) offers 3.4 mA/cm² above the band gap of 2.77 eV, of which a film 500 nm thick on a mirror, with no reflection at its front, absorbs 2.1 by direct transitions. With only the radiative loss of a perfect absorber with that gap, a film's efficiency would be 4.8%.", "The remaining notes are on the crystal's structure and ground state.", "Without a U, the gap in r²SCAN of a compound with moments on an open d shell can be several times too narrow.", "The ground state leaves out spin–orbit coupling, which is strong on Ru, and can change or remove the moments, and with them the order and any gap."]}, "run_times": {"this_property": ["Our DFT code, HSE06 single point with band energies (20 atoms, 36 k-points, bands at 7 k-points, spin-polarised): 9.9 min on 16 vCPUs (AMD EPYC).", "Our DFT code, r²SCAN single point with independent-particle optics, 2 runs (20 atoms, 150 k-points, spin-polarised): 59 s (1 k-point for the optics, 59 empty bands) and 14 min (88 empty bands) on 16 vCPUs (AMD EPYC).", "Together these used 6.7 vCPU-hours."]}}